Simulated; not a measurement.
{"formula": "RaMnO3", "space_group": "P6_3/mmc", "property": "effective masses", "method": {"name": "r²SCAN+U without spin–orbit coupling or phonons, as the bare bands' conductivity masses, averaged over each edge's carriers at 300 K", "program": "The DFT code and BoltzTraP2 26.3.1"}, "notes": ["A carrier's mass is the harmonic mean over directions.", "The distance to the next band is the least at one k-point, among the states within 0.1 eV of the edge.", "The masses are averaged over magnetic domains.", "The moments are held in their order, which a real crystal may have lost at 300 K. Another order, even of nearly the same energy, can halve or double a heavy mass.", "These masses can depend strongly on the U, and with the same U two codes differed by a quarter in one of our tests. Real carriers in such a crystal may hop as small polarons, which are left out.", "The remaining notes are on the crystal's structure and ground state.", "Nearly all the compounds of Ra from which the hull is built are copies of like elements' compounds, so a missing competing phase is likelier than usual.", "In our tests on oxides, the gap in r²SCAN with a U missed measured ones by 0.5 eV on average, and was about as often too wide as too narrow.", "r²SCAN+U can choose the wrong magnetic order, or give one to a crystal that really has none."], "caution": "Some of these results are doubtful; see the notes after them.", "values": {"electron_mass_mₑ": 1.9, "electron_masses_by_direction_mₑ": {"in the ab plane": 2.5, "along c": 1.2}, "electron_density_of_states_mass_mₑ": 1.8, "effective_density_of_conduction_states_at_300_K_per_cm3": 5.9e+19, "distance_to_the_next_conduction_band_of_its_spin_eV": 0.09, "hole_mass_mₑ": 4.5, "hole_masses_by_direction_mₑ": {"in the ab plane": 6.3, "along c": 2.9}, "hole_density_of_states_mass_mₑ": 6.3, "effective_density_of_valence_states_at_300_K_per_cm3": 4e+20, "distance_to_the_next_valence_band_of_its_spin_eV": 0.0}, "structure": {"cell": {"a": 5.861, "c": 4.868}, "sites": [["Ra", "2c", "1/3", "2/3", 0.25], ["Mn", "2a", 0, 0, 0], ["O", "6h", 0.8554, 0.7108, 0.25]], "relaxed_in": "r²SCAN+U (U = 1.7 eV on Mn)", "starting_structure": "a guess, made by putting other elements into another crystal's structure, with its cell estimated from like compounds, by learned potentials and a fit to DFT's volumes"}, "ground_state": {"method": "r²SCAN+U", "program": "dft", "energy_above_hull_meV_per_atom": 0, "magnetic_order": "antiferromagnetic"}, "notes_on_the_results": {"notes": ["The magnetic cell is twice as large as the crystal's primitive cell. That folds the bands, so the next band can be the same one, brought from another wavevector.", "The remaining notes are on the crystal's structure and ground state.", "The crystal's relaxation began in space group P6_3mc with 10 atoms in the primitive cell, and ended within 0.03 Å of the higher symmetry of space group P6_3/mmc."], "on_the_method": {"known_error": "We have no test on magnets or on bands as narrow as its holes', whose masses depend strongly on the functional and the U, and whose real carriers often hop as small polarons."}}, "run_times": {"this_property": ["r²SCAN+U single point with band energies, 6 runs (20 atoms, 144 k-points, spin-polarised): from 56 s (bands at 1 k-point) to 7.8 min (bands at 320 k-points) on 16 vCPUs, summing to 22 min.", "BoltzTraP2, band interpolation and Boltzmann transport (20 atoms, 24 bands, 412 irreducible k-points): 8 s on 4 vCPUs (AMD EPYC).", "Together these used 6.0 vCPU-hours."]}}